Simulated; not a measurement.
{"formula": "Ba2V3O9", "space_group": "P2_1", "property": "a calculation that gave no result", "of": {"calculation": "a search for hops in a learned potential", "settings": {"ion": "O", "by": "interstitial"}}, "method": {"name": "a search for hops in a learned potential, for the crystal as relaxed in r²SCAN+U (U = 1 eV on V)", "program": "UPET 0.3.1, and the DFT code"}, "notes": ["The remaining notes are on the crystal's structure and ground state.", "r²SCAN+U can choose the wrong magnetic order, or give one to a crystal that really has none.", "A U can give moments to a compound with one d electron that really has none, as it does the metal SrVO₃, and VO₂, whose ions really pair."], "caution": "The crystal's structure or ground state is in some doubt; see the notes after the results.", "structure": {"cell": {"a": 8.344, "b": 5.884, "c": 9.366, "beta": 114.53}, "sites": [["Ba", "2a", 0.2045, 0, 0.0903], ["Ba", "2a", 0.2039, 0.5315, 0.7326], ["V", "2a", 0.0834, 0.5012, 0.3088], ["V", "2a", 0.4862, 0.5062, 0.183], ["V", "2a", 0.4771, 0.2289, 0.4909], ["O", "2a", 0.0095, 0.7384, 0.2003], ["O", "2a", 0.018, 0.2817, 0.1809], ["O", "2a", 0.0165, 0.9643, 0.5718], ["O", "2a", 0.2771, 0.5128, 0.0491], ["O", "2a", 0.3224, 0.5056, 0.425], ["O", "2a", 0.3397, 0.0113, 0.4253], ["O", "2a", 0.3788, 0.9902, 0.9074], ["O", "2a", 0.4818, 0.7605, 0.7019], ["O", "2a", 0.4738, 0.2537, 0.7018]], "relaxed_in": "r²SCAN+U (U = 1 eV on V)", "starting_structure": "a measured one from the Crystallography Open Database"}, "ground_state": {"method": "r²SCAN+U", "program": "dft", "energy_above_hull_meV_per_atom": 0, "magnetic_order": "antiferromagnetic"}, "notes_on_the_results": {"notes": ["No barrier is given for interstitial O, since the search in the learned potential failed to reach the saddle of a hop that may decide the barrier. So DFT had no sound path to calculate. The search ran in the learned potential PET-OMat, in a supercell of 56 atoms that repeats every 9.6 Å, with the crystal's lattice held. The interstitial and its saddles were then relaxed again in a cell of 224 atoms (15.2 Å), whose energies are given. The potential has no notion of charge. The interstitial can rest in several forms. Form A is a pair of O atoms 2.55 Å apart that share one O7 site. Form B, which is 0.34 eV higher, is at (0.58, 0.63, 0.05), with 1 V at 1.91 Å and 1 O at 1.49 Å. Form C, which is 0.39 eV higher, is at (0.13, 0.02, 0.65), with 1 V at 1.90 Å and 1 O at 1.48 Å. Form D, which is 0.37 eV higher, is at (0.02, 0.14, 0.54), with 1 V at 1.93 Å and 1 O at 1.49 Å. Form E is 0.61 eV higher, F is 0.55 eV higher, G is 0.46 eV higher and H is 0.57 eV higher. Energies are counted from the interstitial's lowest form. The interstitial's lowest hops are one from form D to form C, in which 2 atoms move together, by 1.06 and 0.99 Å, with its saddle at 0.46 eV (0.21 in the smaller cell); one from form A to form A, in which 3 atoms move together, by 1.54, 1.35 and 1.26 Å, at 0.86 eV; one from form A to form B, of 1.26 Å, at 0.94 eV; one from form B to form B, in which 2 atoms move together, by 2.68 and 0.94 Å, at 1.06 eV (0.85 in the smaller cell); one from form D to form C, in which 2 atoms move together, by 2.16 and 0.99 Å, at 1.18 eV (0.96 in the smaller cell). Of 80 candidate hops, 21 were followed to a saddle, and 11 of those proved to be several hops in a row. As the potential relaxes them, without DFT, the hops that it followed to a saddle cross the crystal along b at 0.86 eV, which is at best an upper limit. That figure doesn't count as a value. Halfway along, and roughly relaxed by the potential in the smaller cell, one hop whose saddle wasn't reached lies at 0.55 eV. The search broke down there, so that is no result. Its band had its highest image at 13.60 eV when given up, which is no result either. Every barrier, place, length and energy here, but the perfect crystal's, comes from structures that the learned potential relaxed and DFT didn't. Fixed settings of the search for hops, unless a run says otherwise: BFGS relaxes the defect's forms to 0.015 eV/Å or for 150 steps, whichever comes first. Each hop is first relaxed halfway along, in up to 5 of the roomiest ways past the atoms in between. Only hops that may bear on a barrier, and a few more, get a band, by one of those ways. Another way gets one only if its middle lies below that band's top, so a lower way can be missed. A band starts with 5 to 9 images between its ends, and has springs of 1 eV/Å² and the improved tangent. FIRE moves it to 0.3 eV/Å or for 25 steps, and then, with its top image climbing and looser limits for the others, to 0.04 eV/Å or for 80 steps. A band that passes a resting place is split there. A top image that hasn't settled is then moved on its own, by BFGS. A hop is given up if its ends relax to other places, if over 0.12 eV/Å is left on its top image, or if an atom jumps over 2.2 Å between images. In a larger cell BFGS relaxes each form and saddle to 0.01 eV/Å or for 110 steps, with a saddle kept from moving along its unstable mode, or along its band if none is found. It counts as lost there if its fastest atom's distance to one of its 4 nearest neighbours changes by over 0.3 Å. Any band still running 120 minutes into the search is stopped, and so is any relaxation at 180 minutes. Fixed settings of the denser bands in PET-OMat: up to 12 hops that still have no saddle, and may decide the easiest path or the barrier that was asked for, get such bands from two starts, and keep the lower. Those have 7 to 35 images between their ends, whatever number the run has set, and springs of 5 eV/Å². FIRE moves them whole for up to 250 steps, and only then do their top images climb, by BFGS. They are given up 220 minutes into the search, and in this potential the search's other two limits on time are 180 minutes longer than usual. Within one search, any second potential only recalculates the energies, with no atom moved, and its figures aren't given here.", "The remaining notes are on the crystal's structure and ground state.", "In rougher runs, whose k-points may differ, another magnetic order lies only 2.5 meV per magnetic atom above the one that is given, and has a gap in r²SCAN+U that is about 0.4 eV narrower."]}, "run_times": {"this_calculation": ["The learned potential PET-OMat, relaxations and nudged elastic bands for an interstitial's hops, then single points of the smaller cell in MACE-MPA-0 (57 atoms, at least 21 paths, minima and saddles relaxed again with 225 atoms): 4.0 h on 16 vCPUs (AMD EPYC)."]}}